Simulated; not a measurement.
{"formula": "Nb5Ir4Ga", "space_group": "P4/mmm", "property": "electric field gradients and quadrupole couplings", "method": {"name": "r²SCAN", "program": "dft", "known_error": "These runs use's own PAW data, which differ from the ground state's."}, "notes": ["The gradients are for atoms at rest. Vzz is the tensor's principal value of largest size. A coupling is the size of eQVzz/h, for the isotope's tabulated quadrupole moment Q (Stone, IAEA, INDC(NDS)-0833, 2021). A site's number counts its element's sites in the structure's order.", "Spin–orbit coupling is left out, which can move the gradients at and beside Ir. In our tests it moved some heavy elements' by next to nothing, and Bi's in Bi₂Se₃ by over half."], "caution": "Some of these results are doubtful; see the notes after them.", "values": {"sites": {"Nb1": {"Vzz_1e21_V_per_m2": -0.92, "asymmetry": 0.0, "isotope": "93Nb", "quadrupole_coupling_size_MHz": 7.13, "highest_NQR_line_MHz": 1.19}, "Nb2": {"Vzz_1e21_V_per_m2": -1.2, "asymmetry": 0.0, "isotope": "93Nb", "quadrupole_coupling_size_MHz": 9.3, "highest_NQR_line_MHz": 1.55}, "Nb3": {"Vzz_1e21_V_per_m2": 2.83, "asymmetry": 0.0, "isotope": "93Nb", "quadrupole_coupling_size_MHz": 21.9, "highest_NQR_line_MHz": 3.65}, "Ir1": {"Vzz_1e21_V_per_m2": 8.46, "asymmetry": 0.0, "Vzz_axis": "along c", "isotope": "191Ir", "quadrupole_coupling_size_MHz": 167, "highest_NQR_line_MHz": 83.5}, "Ir2": {"Vzz_1e21_V_per_m2": 1.78, "asymmetry": 0.0, "Vzz_axis": "along c", "isotope": "191Ir", "quadrupole_coupling_size_MHz": 35.1, "highest_NQR_line_MHz": 17.6}, "Ga": {"Vzz_1e21_V_per_m2": -8.95, "asymmetry": 0.0, "isotope": "69Ga", "quadrupole_coupling_size_MHz": 37.0, "highest_NQR_line_MHz": 18.5}}}, "structure": {"cell": {"a": 2.861, "c": 19.489}, "sites": [["Nb", "1a", 0, 0, 0], ["Nb", "2g", 0, 0, 0.1985], ["Nb", "2g", 0, 0, 0.3956], ["Ir", "2h", 0.5, 0.5, 0.0986], ["Ir", "2h", 0.5, 0.5, 0.2983], ["Ga", "1d", 0.5, 0.5, 0.5]], "relaxed_in": "r²SCAN", "starting_structure": "a calculated one from the Alexandria database"}, "ground_state": {"method": "r²SCAN", "program": "dft", "energy_above_hull_meV_per_atom": 39, "magnetic_order": "none"}, "notes_on_the_results": {"notes": ["By Löwdin's projections in the DFT code, Ir1's d orbitals hold 7.91 electrons, and dxy + dx²−y² − (dxz + dyz)/2 − dz² is −0.01, with z along the axis of Vzz; Ir2's d orbitals hold 7.88 electrons, and dxy + dx²−y² − (dxz + dyz)/2 − dz² is 0.00, with z along the axis of Vzz. These counts move charge from anions to cations, so they compare only between sites with like neighbours, and to about 0.03 electron. A positive imbalance makes Vzz more positive, but uneven p orbitals, which aren't counted, often outweigh it.", "The gradient at Ir1 and Ir2 is less sure than the known error says.", "At Nb1, Nb2, Nb3 and Ga, a coarser mesh of k-points may change the gradient by up to a quarter, or by 0.04 × 10²¹ V/m² where it is small."]}, "run_times": {"this_property": ["r²SCAN single point with electric field gradients (10 atoms, 2,352 k-points): 2.8 min on 4 vCPUs (Intel Xeon).", "r²SCAN single point with electric field gradients on a coarser k-mesh as a check (10 atoms, 1,156 k-points): 48 s on 4 vCPUs (Intel Xeon).", "r²SCAN single point (10 atoms, 576 k-points): 51 s on 4 vCPUs (Intel Xeon).", "Together these used 18 vCPU-minutes."]}}